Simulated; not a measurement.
{"formula": "La2Ga7Al", "space_group": "P-4m2", "property": "relaxed structure and formation energy", "method": {"name": "r²SCAN", "program": "dft", "known_error": "On alloys and other crystals with few anions or none in our tests, it missed measured formation enthalpies by 0.05 eV per atom and volumes by 1.5% on average. Its competing phases and elements may have used any of our builds. Put on one zero, their energies agreed within 0.13 meV per atom in nine of ten, but about one magnetic run in fifty ended in another state."}, "notes": ["A learned potential took the relaxation's first steps, and DFT finished it. No distortion of lower symmetry was looked for, except any that an order of spins or orbitals brings, so the crystal may be unstable against one.", "The hull is built from a list of measured and predicted phases of these elements, in the same method. Most of those were relaxed by a learned potential and then loosely by DFT, which in a few left the potential's cell as it was.", "The states at the Fermi level are averaged over about 0.1 eV.", "A label such as Ga1 counts that element's sites, in the structure's order.", "The formation energy is relative to double hcp La, α-Ga and fcc Al.", "Our list of phases has no other structure of this formula, so none was compared."], "structure": {"cell": {"a": 4.448, "c": 10.319}, "sites": [["La", "2g", 0, 0.5, 0.2476], ["Ga", "1a", 0, 0, 0], ["Ga", "1b", 0.5, 0.5, 0], ["Ga", "1c", 0.5, 0.5, 0.5], ["Ga", "2g", 0, 0.5, 0.6306], ["Ga", "2g", 0, 0.5, 0.8714], ["Al", "1d", 0, 0, 0.5]], "relaxed_in": "r²SCAN", "before_relaxation": {"source": "a calculated one from the Alexandria database", "space_group": "P-4m2", "cell": {"a": 4.352, "c": 10.97}, "sites": [["La", "2g", 0, 0.5, 0.248], ["Ga", "1a", 0, 0, 0], ["Ga", "1b", 0.5, 0.5, 0], ["Ga", "1c", 0.5, 0.5, 0.5], ["Ga", "2g", 0, 0.5, 0.6356], ["Ga", "2g", 0, 0.5, 0.8664], ["Al", "1d", 0, 0, 0.5]]}}, "values": {"formation_energy_eV_per_atom": -0.543, "energy_above_hull_meV_per_atom": 15, "cohesive_energy_eV_per_atom": 3.68, "band_gap_eV": 0.0, "states_at_fermi_level_per_eV_per_atom": 0.36, "unenhanced_sommerfeld_coefficient_mJ_per_K2_per_mol_of_atoms": 0.86, "density_g_per_cm3": 6.45, "volume_Å3_per_atom": 20.42, "magnetic_order": "none", "dimensions_of_bonding": 3, "is_polar": false, "nearest_neighbours_Å": {"Ga–Ga": 2.48, "Ga–Al": 2.6, "La–Ga": 3.38}, "neighbours": {"La": "14 Ga (4 at 3.38, 8 at 3.39 and 2 at 3.43 Å) and 2 Al at 3.43 Å", "Ga1 and Ga2": "8 Ga (4 at 2.59 and 4 at 3.15 Å) and 4 La at 3.39 Å", "Ga3": "4 Ga at 2.60 Å, 4 Al at 3.15 Å and 4 La at 3.43 Å [distorted cuboctahedron]", "Ga4": "3 Ga (1 at 2.48 and 2 at 2.60 Å), 2 Al at 2.60 Å and 4 La at 3.39 Å", "Ga5": "5 Ga (1 at 2.48 and 4 at 2.59 Å) and 4 La at 3.38 Å", "Al": "8 Ga (4 at 2.60 and 4 at 3.15 Å) and 4 La at 3.43 Å [distorted cuboctahedron]"}, "lowest_mixture_of_other_formulas": [{"formula": "LaGa3", "space_group": "C2/m", "share_of_atoms": 0.4, "formation_energy_eV_per_atom": -0.682, "structure_is_by_analogy": true}, {"formula": "LaGa6", "space_group": "C2/m", "share_of_atoms": 0.35, "formation_energy_eV_per_atom": -0.419, "structure_is_from": "our own calculations"}, {"formula": "LaGa2Al2", "space_group": "I4/mmm", "share_of_atoms": 0.25, "formation_energy_eV_per_atom": -0.551, "structure_is_from": "the Materials Project"}], "energy_above_that_mixture_meV_per_atom": 15}, "notes_on_the_results": {"notes": ["The relaxed crystal is itself among the listed phases, one from Alexandria.", "No lower state came from starting with parallel or opposed spins."]}, "run_times": {"relaxation_and_ground_state": ["The learned potential PET-MAD, first guess at the structure, which DFT may not use (10 atoms): 20 s on 4 vCPUs (AMD EPYC).", "r²SCAN single point, 7 runs (10 atoms): from 12 s (196 k-points, light settings) to 34 s (192 k-points, spin-polarised, light settings) on 4 vCPUs (AMD EPYC), summing to 2.5 min.", "r²SCAN single point, 4 runs (20 atoms, spin-polarised, light settings): from 12 s (98 k-points) to 24 s (96 k-points) on 16 vCPUs (AMD EPYC), summing to 66 s.", "r²SCAN relaxation, 2 runs (10 atoms): 13 s (196 k-points, 6 steps) and 18 s (432 k-points, 5 steps) on 16 vCPUs (AMD EPYC).", "r²SCAN single point with band energies (10 atoms, 256 k-points, bands at 121 k-points): 11 s on 16 vCPUs (AMD EPYC).", "Together these used 40 vCPU-minutes."]}}